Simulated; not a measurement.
{"film": "amorphous Ga–Zn oxide (Ga:Zn = 5:1)", "defect": "one added H", "method": "Plane-wave PAW DFT in VASP 6.6.1, with the potentials In_d, Ga_d_GW, Zn, O and H, at 450 eV, in a periodic amorphous cell of about 72 metal atoms, made self-consistent at the one k-point (¼, ¼, ¼). Each run begins with a rough one in PBEsol, which in a charged cell gives a BRMIX warning, as it starts from neutral atoms. Every run is a single point at a structure that r²SCAN relaxed in our DFT code, in a cell that a learned potential had quenched. A defect's structure is a minimum from a search about one site. It needn't be the lowest there, nor its charge the stable one. The cell has one defect for about 100 O, and a uniform background cancels any charge. Its O are matched to the perfect film's by the least movement, which also names any vacant site, and a distance from the defect is from the nearest of that site and its H. r²SCAN and LAK are meta-GGAs, and HSE06 is a screened hybrid. A shift is a core electron's binding energy, as XPS sees it, less its element's mean in the perfect cell. An initial-state shift has no hole, and is that of the depth of r²SCAN's 1s level, for the metals too. A shift with the hole comes from the cost in total energy of taking an electron from one atom's O 1s, In 3d, Ga 2p or Zn 2p shell and out of the cell, while the valence electrons relax, without spin, and the atoms and the other core electrons are held. That cost less the 1s level's depth is set against its mean over eight O, or two atoms of that metal, drawn at random from the perfect cell, and the difference is added to the initial-state shift. A defect's cell is aligned with the perfect one on the levels of the half of the atoms that lie furthest from the defect. The atoms described are any hydroxyl's O, the nearest metal to any H on metal and, where electrons are trapped, the nearby metal or pair of metals whose spheres gain most s electrons in r²SCAN. Beside an H, those must also match the metals that hold the electrons in our DFT code. If that leaves no O or no metal, the most changed one is added, which is that within 4 Å whose 1s level the defect moves most, up or down. In, Ga and Zn count as bonded to O within 2.65, 2.35 and 2.5 Å, and to H within 2.45, 2.2 and 2.25, and H to O within 1.3.", "film's_making": "The film is modelled by 8 cubic, periodic and stoichiometric cells of 174 atoms, with no surface and no hydrogen of their own. A learned potential cooled each from a melt, at 10 K/ps from 1,900 to 700 K, at no pressure. r²SCAN relaxed the cells to zero pressure, though a cube keeps a shear stress of about 1 GPa, and aged them: it put a vacancy (neutral, and +2) or a proton at each O, or a hydride beside each metal atom, relaxed, undid that and relaxed again, and kept any form that was over 0.04 eV lower with no O–O or metal–metal bond. A wider search can still find lower ones. A sputtered or ALD film isn't made so, and its structure may differ.", "known_errors": "An initial-state shift can have the wrong sign beside a defect: in our first 450 or so defects, r²SCAN's hole added 0.4 to 1.0 eV at a hydroxyl, and took 0.3 to 1.0 eV from a metal with trapped electrons, 0.2 ± 0.1 from a hydride's metal and 0.1 ± 0.2 from an O beside a vacancy. Beside a charged defect that was alone, with no free carriers, the shifts would be roughly 0.2 eV higher for each positive charge and lower for each negative one, which can be 100% of them, and that isn't added. The few drawn atoms leave the zero of the shifts with a hole unsure by about 0.04 eV, or 8% of a shift of 0.5 eV. In five defects' cells, a cutoff of 600 eV or four k-points moved r²SCAN's shifts by at most 0.01 eV, or 2% of their mean size. Between gases, such shifts were within about 5% of those of PySCF with all electrons, though each metal had only two or three gases. No larger cell was tried, and no second code has repeated a film.", "lab_check": "Against hydroxyls' measured O 1s shifts in eight crystalline hydroxides and oxyhydroxides, r²SCAN's were 14% (0.16 eV) off on average, mostly too small, which passes our bar of 25%. LAK's and HSE06's were 12% off. In amorphous InGaZnO₄, ZnGa₂O₄ and ZnAl₂O₄, seven separations of O 1s from a metal's line, less the same in that metal's own oxide, were 92% (0.23 eV) off in r²SCAN, which misses that bar, though the sources themselves scatter by 0.1 to 0.3 eV. The shifts of metal–metal bonds in GaSe and InSe had the right sign and were 33% too small, but are too few for a test. No shift at a vacancy or a hydride was checked.", "series": "XPS shifts: added H atoms in amorphous Ga–Zn oxide (Ga:Zn = 5:1)", "cell": {"name": "cell 7, site 171", "atoms_with_no_defect": "Ga60 Zn12 O102", "side_Å": 12.86, "film's_density_g/cm³": 5.2}, "charge": "−1", "hydrogen_is": "H on metal", "atoms_within_4_Å_of_the_defect_or_described_below,_by_their_numbers_in_this_cell,_xyz_in_Å": "H 174: 0.00 0.00 0.00; Zn 65: -1.55 -0.21 -0.69; Ga 35: -0.10 1.03 1.39; O 85: 1.74 0.85 1.37; Zn 62: 2.43 -0.35 0.03; O 171: -0.62 0.07 -2.43; O 96: -1.92 0.55 1.64; O 112: -0.93 2.40 0.29; O 157: -0.14 -1.31 2.36; O 142: -1.78 -2.05 0.07; O 88: 1.67 -2.19 0.24; Ga 24: 0.92 1.13 -2.52; O 83: 2.20 -0.09 -1.93; Ga 21: -2.03 -1.29 1.98; Ga 3: 0.58 -2.79 1.58; O 111: -3.36 0.62 -0.59; O 116: 1.18 2.77 -1.77; Ga 12: -2.73 2.15 0.79; Ga 52: -0.38 -1.59 -3.19; Ga 16: 0.11 3.66 -0.52; O 134: -0.22 1.86 3.24; O 108: 1.44 3.56 0.83; Ga 20: 1.93 -3.17 -1.30; O 95: 0.56 -3.01 -2.54", "about_this_form": ["This form came from a search for H on metal, which usually isn't the lowest at this charge: in r²SCAN a hydroxyl beside a metal–metal bond is often lower."], "atoms": [{"line": "O 1s of atom 96", "is": "the most changed O within 4 Å", "neighbours_(and_how_many_O_each_metal_has)": "Ga at 1.88 Å (5 O), Ga at 1.90 Å (4 O), Ga at 1.98 Å (6 O), Zn at 2.48 Å (4 O)", "from_the_defect_Å": 2.59, "in_the_perfect_film": "Ga at 1.90 Å (6 O), Ga at 1.92 Å (5 O), Zn at 2.09 Å (4 O), Ga at 2.13 Å (6 O)", "moved_from_there_Å": 0.43, "initial-state_shift_in_r²SCAN_eV": -0.93, "of_which_the_change_from_the_perfect_film_eV": -0.59, "shift_with_the_hole_eV": {"r²SCAN": -1.08, "LAK": -1.11, "HSE06": -1.11}}, {"line": "Zn 2p of atom 65", "is": "the nearest metal to an H on metal", "neighbours": "O at 1.99, 1.99, 2.01 and 2.48 Å; H at 1.71 Å; nearest metal Ga at 2.82 Å", "from_the_defect_Å": 1.71, "in_the_perfect_film": "O at 1.93, 1.96, 1.99 and 2.09 Å; nearest metal Ga at 2.84 Å", "moved_from_there_Å": 0.13, "initial-state_shift_in_r²SCAN_eV": 0.06, "of_which_the_change_from_the_perfect_film_eV": 0.05, "shift_with_the_hole_eV": {"r²SCAN": -0.21, "LAK": -0.23, "HSE06": -0.24}}], "other_atoms_within_4_Å": {"columns": "the atom (and its neighbours), its distance from the defect in Å, its initial-state shift in r²SCAN, and the change in that from the perfect film, in eV", "rows": ["Ga 35 (4 O and 1 H, was 5 O) 1.74 -0.40 -0.46", "O 85 (Ga2Zn) 2.37 -0.49 -0.43", "Zn 62 (4 O) 2.46 -0.35 -0.12", "O 171 (Ga2Zn) 2.51 -0.04 -0.29", "O 112 (Ga3) 2.59 -0.60 -0.26", "O 157 (Ga3) 2.70 -0.04 0.29", "O 142 (Ga2Zn) 2.72 -0.32 0.00", "O 88 (Ga2Zn) 2.77 0.20 0.02", "Ga 24 (4 O) 2.91 -0.17 -0.23", "O 83 (Ga2Zn) 2.93 -0.14 -0.01", "Ga 21 (5 O, was 6 O) 3.11 -0.36 -0.02", "Ga 3 (4 O) 3.26 0.27 0.12", "O 111 (Ga3Zn) 3.47 -0.19 -0.14", "O 116 (Ga2Zn) 3.50 -0.45 -0.39", "Ga 12 (6 O) 3.56 -0.62 -0.31", "Ga 52 (4 O) 3.59 0.17 -0.06", "Ga 16 (5 O) 3.70 -0.32 -0.27", "O 134 (Ga3Zn) 3.74 0.13 -0.29", "O 108 (Ga2Zn, was Ga3) 3.93 -0.63 -0.32", "Ga 20 (4 O) 3.94 0.10 0.03", "O 95 (Ga2Zn) 3.98 0.08 0.04"]}, "initial-state_shifts_in_r²SCAN_of_the_cell's_102_O": {"mean_change_from_the_perfect_film_of_the_13_within_4_Å_eV": -0.18, "greatest_eV": {"here": 0.88, "at_the_same_sites_in_the_perfect_film": 0.88}, "number_over_+0.8_eV": {"here": 2, "at_the_same_sites_in_the_perfect_film": 3}}, "rough_addition_to_the_shifts_beside_the_defect_if_it_were_alone,_with_no_background_or_free_carriers,_as_a_point_charge_in_the_film's_calculated_static_permittivity_eV": -0.24, "mean_seconds_for_one_hole_on_16_vCPUs,_with_the_last_two_starting_from_r²SCAN's_orbitals": {"the start in PBEsol": 318, "r²SCAN": 392, "LAK": 426, "HSE06": 4308}, "run_times": ["r²SCAN ground state, with core levels and field gradients, in VASP, 2 runs (174 to 175 atoms): 414 to 826 s each on 16 vCPUs (AMD EPYC).", "single points with a core hole in r²SCAN, then LAK, then HSE06, in VASP, 2 runs (175 atoms): 4,020 to 6,873 s each on 16 vCPUs (AMD EPYC).", "LAK ground state, with core levels and field gradients, in VASP (175 atoms): 1,151 s on 16 vCPUs (AMD EPYC).", "HSE06 ground state, with core levels and field gradients, in VASP (175 atoms): 2,948 s on 16 vCPUs (AMD EPYC)."]}